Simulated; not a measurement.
{"formula": "SbF3", "space_group": "Imm2", "property": "band gap", "method": {"name": "HSE06, without phonons or spin–orbit coupling, but for the values that name the coupling", "program": "dft"}, "notes": ["The change that spin–orbit coupling makes to the gap is from HSE06 made self-consistent with it.", "Coordinates of k are in the reciprocal axes of the conventional cell."], "structure": {"cell": {"a": 3.994, "b": 6.604, "c": 4.648}, "sites": [["Sb", "2a", 0, 0, 0], ["F", "2b", 0, 0.5, 0.3381], ["F", "4d", 0, 0.219, 0.7204]], "relaxed_in": "r²SCAN+rVV10", "starting_structure": "a calculated one from the Alexandria database"}, "values": {"band_gap_eV": 6.63, "gap_type": "indirect", "valence_top_at": "zone-boundary point k = (0.5, 0.5, 0.5)", "conduction_bottom_at": "zone-boundary point k = (0, 1, 0)", "least_direct_gap_eV": 6.74, "least_direct_gap_at": "zone-boundary point k = (0, 1, 0)", "band_gap_with_spin_orbit_eV": 6.53, "least_direct_gap_with_spin_orbit_eV": 6.69}, "measured": ["Measured on SbF3 (Ama2): optical gap 4.3 eV (UV-vis-NIR absorption edge)."], "ground_state": {"method": "r²SCAN+rVV10", "program": "dft", "energy_above_hull_meV_per_atom": 7, "band_gap_eV": 5.69, "band_gap_with_spin_orbit_eV": 5.61, "magnetic_order": "none"}, "notes_on_the_results": {"notes": ["The remaining notes are on the crystal's structure and ground state.", "The crystal lies 7 meV per atom above another structure of this formula, a measured one (COD 1527327) in space group Ama2."], "on_the_method": {"known_error": "In our tests on 19 halides to which it gave over 6 eV, HSE06 was 2 eV narrower than the measured gap on average."}}, "run_times": {"this_property": ["HSE06 single point with band energies, 2 runs (4 atoms, 75 k-points): 5 s (bands at 7 k-points) and 6 s (bands at 3 k-points) on 16 vCPUs (Intel Xeon).", "HSE06+SOC single point with band energies (4 atoms, 75 k-points, bands at 3 k-points): 34 s on 16 vCPUs (Intel Xeon).", "Together these used 12 vCPU-minutes."]}}